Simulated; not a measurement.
{"series": "Ions by the loss of Cl from WHₙCl, in the gas", "what_changes": "the number of H ligands, n", "about": "These values are gathered from the members' own records, and the series may have further members that aren't given here. A pair of members is compared in the methods that have both. The methods disagree on it if two put it in opposite orders, each by more than any stated margin, and it's otherwise too close to tell if one is within that margin. Signs are counted likewise. A percentage is null where the mean size is within the margin. Agreement between methods doesn't show that they're right.", "quantities": [{"quantity": "the threshold at 0 K of dissociative attachment, with the electron on what is lost, in eV", "methods_and_checks": ["A threshold is the least energy that an electron has to bring for the parts at rest, with no barrier or resonance calculated, and a negative one means that the step gives out energy. Single points in PySCF, in a triple-zeta basis with diffuse functions (quadruple zeta for CCSD(T)), on ωB97X-D3(BJ) structures, with a shared spin–orbit shift and, unless the value is vertical, zero-point energy. A member may never have been made. Each ion has the lowest form that any start reached. Other isomers weren't searched for, and may lie lower. Thresholds of attachment aren't checked against measurements."], "members": [{"member": "e⁻ + WCl → W + Cl⁻", "note": "The quintet of W lies too close to its septet to be sure of its spin.", "ωB97M-V": 0.7, "PBE0-D3(BJ)": 0.66, "r²SCAN-D4": 0.67, "B2GP-PLYP-D3(BJ)": 0.82, "CCSD(T)": 0.62}, {"member": "e⁻ + WHCl → WH + Cl⁻", "ωB97M-V": 0.86, "PBE0-D3(BJ)": 0.8, "r²SCAN-D4": 0.83, "B2GP-PLYP-D3(BJ)": 0.93, "CCSD(T)": 0.78}, {"member": "e⁻ + WH2Cl → WH2 + Cl⁻", "ωB97M-V": 0.93, "PBE0-D3(BJ)": 0.9, "r²SCAN-D4": 0.94, "B2GP-PLYP-D3(BJ)": 1.02, "CCSD(T)": 0.89}], "agreement": {"margin": 0.05, "all methods": {"on_each_member's_sign": {"agree": 3, "disagree": 0}, "on_each_pair's_order": {"agree": 3, "disagree": 0}}, "PBE0-D3(BJ) against ωB97M-V": {"on_each_member's_sign": {"agree": 3, "disagree": 0}, "on_each_pair's_order": {"agree": 3, "disagree": 0}, "mean_difference": -0.0433, "mean_absolute_difference_as_percent_of_the_mean_size": 5.2, "mean_absolute_difference_in_changes_between_members_as_percent_of_their_mean_size": 13.0}, "r²SCAN-D4 against ωB97M-V": {"on_each_member's_sign": {"agree": 3, "disagree": 0}, "on_each_pair's_order": {"agree": 3, "disagree": 0}, "mean_difference": -0.0167, "mean_absolute_difference_as_percent_of_the_mean_size": 2.8, "mean_absolute_difference_in_changes_between_members_as_percent_of_their_mean_size": 17.4}, "B2GP-PLYP-D3(BJ) against ωB97M-V": {"on_each_member's_sign": {"agree": 3, "disagree": 0}, "on_each_pair's_order": {"agree": 3, "disagree": 0}, "mean_difference": 0.0933, "mean_absolute_difference_as_percent_of_the_mean_size": 11.2, "mean_absolute_difference_in_changes_between_members_as_percent_of_their_mean_size": 21.7}, "CCSD(T) against ωB97M-V": {"on_each_member's_sign": {"agree": 3, "disagree": 0}, "on_each_pair's_order": {"agree": 3, "disagree": 0}, "mean_difference": -0.0667, "mean_absolute_difference_as_percent_of_the_mean_size": 8.0, "mean_absolute_difference_in_changes_between_members_as_percent_of_their_mean_size": 17.4}}}, {"quantity": "the threshold at 0 K of dissociative ionisation, in eV", "methods_and_checks": ["A threshold is the least energy that an electron has to bring for the parts at rest, with no barrier or resonance calculated, and a negative one means that the step gives out energy. Single points in PySCF, in a triple-zeta basis with diffuse functions (quadruple zeta for CCSD(T)), on ωB97X-D3(BJ) structures, with a shared spin–orbit shift and, unless the value is vertical, zero-point energy. A member may never have been made. Each ion has the lowest form that any start reached. Other isomers weren't searched for, and may lie lower. The check that follows covers only the members that are marked as within it. On 16 measured thresholds of dissociative ionisation (of halomethanes, three hydrides and three carbonyls), ωB97M-V is off by a mean of 0.25 eV (2.1%), which passes the limit of 3% that was set beforehand, as do its trends."], "members": [{"member": "e⁻ + WCl → W⁺ + Cl + 2 e⁻", "note": "The spin–orbit shift, which is only rough for a transition metal's ions, is 0.26 eV for this value.", "ωB97M-V": 11.86, "PBE0-D3(BJ)": 12.0, "r²SCAN-D4": 12.16, "B2GP-PLYP-D3(BJ)": 11.85, "CCSD(T)": 11.78}, {"member": "e⁻ + WHCl → WH⁺ + Cl + 2 e⁻", "ωB97M-V": 12.36, "PBE0-D3(BJ)": 12.44, "r²SCAN-D4": 12.61, "B2GP-PLYP-D3(BJ)": 12.34, "CCSD(T)": 12.28}, {"member": "e⁻ + WH2Cl → WH2⁺ (rearranged) + Cl + 2 e⁻", "note": "WH2⁺ has 1 new H–H contact at a bonding distance (0.80 Å). So this value isn't comparable with an intact ion's.", "ωB97M-V": 12.82, "PBE0-D3(BJ)": 12.76, "r²SCAN-D4": 12.94, "B2GP-PLYP-D3(BJ)": 12.79, "CCSD(T)": 12.61}], "agreement": {"margin": 0.05, "all methods": {"on_each_member's_sign": {"agree": 3, "disagree": 0}, "on_each_pair's_order": {"agree": 3, "disagree": 0}}, "PBE0-D3(BJ) against ωB97M-V": {"on_each_member's_sign": {"agree": 3, "disagree": 0}, "on_each_pair's_order": {"agree": 3, "disagree": 0}, "mean_difference": 0.0533, "mean_absolute_difference_as_percent_of_the_mean_size": 0.8, "mean_absolute_difference_in_changes_between_members_as_percent_of_their_mean_size": 20.8}, "r²SCAN-D4 against ωB97M-V": {"on_each_member's_sign": {"agree": 3, "disagree": 0}, "on_each_pair's_order": {"agree": 3, "disagree": 0}, "mean_difference": 0.223, "mean_absolute_difference_as_percent_of_the_mean_size": 1.8, "mean_absolute_difference_in_changes_between_members_as_percent_of_their_mean_size": 18.8}, "B2GP-PLYP-D3(BJ) against ωB97M-V": {"on_each_member's_sign": {"agree": 3, "disagree": 0}, "on_each_pair's_order": {"agree": 3, "disagree": 0}, "mean_difference": -0.02, "mean_absolute_difference_as_percent_of_the_mean_size": 0.2, "mean_absolute_difference_in_changes_between_members_as_percent_of_their_mean_size": 2.1}, "CCSD(T) against ωB97M-V": {"on_each_member's_sign": {"agree": 3, "disagree": 0}, "on_each_pair's_order": {"agree": 3, "disagree": 0}, "mean_difference": -0.123, "mean_absolute_difference_as_percent_of_the_mean_size": 1.0, "mean_absolute_difference_in_changes_between_members_as_percent_of_their_mean_size": 13.5}}}, {"quantity": "the threshold at 0 K of dissociative attachment, with the electron on what remains, in eV", "methods_and_checks": ["A threshold is the least energy that an electron has to bring for the parts at rest, with no barrier or resonance calculated, and a negative one means that the step gives out energy. Single points in PySCF, in a triple-zeta basis with diffuse functions (quadruple zeta for CCSD(T)), on ωB97X-D3(BJ) structures, with a shared spin–orbit shift and, unless the value is vertical, zero-point energy. A member may never have been made. Each ion has the lowest form that any start reached. Other isomers weren't searched for, and may lie lower. Thresholds of attachment aren't checked against measurements."], "members": [{"member": "e⁻ + WCl → W⁻ + Cl", "ωB97M-V": 3.22, "PBE0-D3(BJ)": 3.42, "r²SCAN-D4": 3.55, "B2GP-PLYP-D3(BJ)": 3.31, "CCSD(T)": 3.04}, {"member": "e⁻ + WHCl → WH⁻ + Cl", "note": "In the reference determinant of B2GP-PLYP-D3(BJ), WH⁻ is a mixture of spins (⟨S²⟩ is 6.48, against 6.00 for a pure quintet), which makes B2GP-PLYP-D3(BJ) less sure.", "ωB97M-V": 3.46, "PBE0-D3(BJ)": 3.57, "r²SCAN-D4": 3.65, "B2GP-PLYP-D3(BJ)": 3.59, "CCSD(T)": 3.28}, {"member": "e⁻ + WH2Cl → WH2⁻ + Cl", "ωB97M-V": 3.78, "PBE0-D3(BJ)": 3.67, "r²SCAN-D4": 3.79, "B2GP-PLYP-D3(BJ)": 3.89, "CCSD(T)": 3.61}], "agreement": {"margin": 0.05, "all methods": {"on_each_member's_sign": {"agree": 3, "disagree": 0}, "on_each_pair's_order": {"agree": 3, "disagree": 0}}, "PBE0-D3(BJ) against ωB97M-V": {"on_each_member's_sign": {"agree": 3, "disagree": 0}, "on_each_pair's_order": {"agree": 3, "disagree": 0}, "mean_difference": 0.0667, "mean_absolute_difference_as_percent_of_the_mean_size": 4.0, "mean_absolute_difference_in_changes_between_members_as_percent_of_their_mean_size": 55.4}, "r²SCAN-D4 against ωB97M-V": {"on_each_member's_sign": {"agree": 3, "disagree": 0}, "on_each_pair's_order": {"agree": 3, "disagree": 0}, "mean_difference": 0.177, "mean_absolute_difference_as_percent_of_the_mean_size": 5.1, "mean_absolute_difference_in_changes_between_members_as_percent_of_their_mean_size": 57.1}, "B2GP-PLYP-D3(BJ) against ωB97M-V": {"on_each_member's_sign": {"agree": 3, "disagree": 0}, "on_each_pair's_order": {"agree": 3, "disagree": 0}, "mean_difference": 0.11, "mean_absolute_difference_as_percent_of_the_mean_size": 3.2, "mean_absolute_difference_in_changes_between_members_as_percent_of_their_mean_size": 7.1}, "CCSD(T) against ωB97M-V": {"on_each_member's_sign": {"agree": 3, "disagree": 0}, "on_each_pair's_order": {"agree": 3, "disagree": 0}, "mean_difference": -0.177, "mean_absolute_difference_as_percent_of_the_mean_size": 5.1, "mean_absolute_difference_in_changes_between_members_as_percent_of_their_mean_size": 1.8}}}]}